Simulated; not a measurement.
{"formula": "BaZrI6", "space_group": "C2/m", "property": "electric field gradients and quadrupole couplings", "method": {"name": "r²SCAN+rVV10", "program": "dft", "known_error": "In our tests on 74 crystals, 83 quadrupole couplings of various elements lay typically 10% from the measured ones, and within 25% four times in five, though small ones can be far off."}, "notes": ["The gradients are for atoms at rest. Vzz is the tensor's principal value of largest size. A coupling is the size of eQVzz/h, for the isotope's tabulated quadrupole moment Q (Stone, IAEA, INDC(NDS)-0833, 2021). A site's number counts its element's sites in the structure's order.", "Spin–orbit coupling is left out, which can move the gradients at and beside I. In our tests it moved some heavy elements' by next to nothing, and Bi's in Bi₂Se₃ by over half.", "The remaining notes are on the crystal's structure and ground state.", "The gap of a halide in r²SCAN+rVV10 is typically 25 to 35% too narrow, by our tests.", "With spin–orbit coupling a gap in r²SCAN+rVV10 is usually too narrow, so it needn't be nearer the real one than the gap without."], "values": {"sites": {"Ba": {"Vzz_1e21_V_per_m2": -6.48, "asymmetry": 0.1, "isotope": "137Ba", "quadrupole_coupling_size_MHz": 37.0, "highest_NQR_line_MHz": 18.5}, "Zr": {"Vzz_1e21_V_per_m2": -0.84, "asymmetry": 0.59, "isotope": "91Zr", "quadrupole_coupling_size_MHz": 3.55, "highest_NQR_line_MHz": 1.01}, "I1": {"Vzz_1e21_V_per_m2": 27.8, "asymmetry": 0.08, "Vzz_axis": "towards a neighbouring Zr", "isotope": "127I", "quadrupole_coupling_size_MHz": 462, "highest_NQR_line_MHz": 138}, "I2": {"Vzz_1e21_V_per_m2": 21.5, "asymmetry": 0.63, "Vzz_axis": "towards a neighbouring Zr", "isotope": "127I", "quadrupole_coupling_size_MHz": 357, "highest_NQR_line_MHz": 101}}}, "structure": {"cell": {"a": 8.066, "b": 12.283, "c": 7.471, "beta": 106.04}, "sites": [["Ba", "2a", 0, 0, 0], ["Zr", "2d", 0, 0.5, 0.5], ["I", "4i", 0.2422, 0, 0.6925], ["I", "8j", 0.1828, 0.331, 0.742]], "relaxed_in": "r²SCAN+rVV10", "starting_structure": "a calculated one from the Alexandria database"}, "ground_state": {"method": "r²SCAN+rVV10", "program": "dft", "energy_above_hull_meV_per_atom": 72, "magnetic_order": "none"}, "notes_on_the_results": {"notes": ["By Löwdin's projections, I1's p orbital along the axis of Vzz holds 1.64 electrons, and the two across it 1.84 each on average; I2's p orbital along the axis of Vzz holds 1.67 electrons, and the two across it 1.82 each on average. These counts move charge from anions to cations, so they compare only between sites with like neighbours, and to about 0.03 electron. In our tests an imbalance of under 0.2 electron followed the gradient poorly."]}, "run_times": {"this_property": ["r²SCAN+rVV10 single point with electric field gradients (8 atoms, 5×5×5 k-mesh): 51 s on 4 vCPUs (Intel Xeon).", "r²SCAN+rVV10 single point (8 atoms, 5×5×5 k-mesh): 40 s on 4 vCPUs (Intel Xeon).", "Together these used 6.1 vCPU-minutes."]}}